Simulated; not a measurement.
{"series": "Ions by the loss of OMe from HfCp₃₋ₙ(OMe)ₙ, in the gas", "what_changes": "the number of Cp ligands that OMe replaces, n", "about": "These values are gathered from the members' own records, and the series may have further members that aren't given here. A pair of members is compared in the methods that have both. The methods disagree on it if two put it in opposite orders, each by more than any stated margin, and it's otherwise too close to tell if one is within that margin. Signs are counted likewise. A percentage is null where the mean size is within the margin. Agreement between methods doesn't show that they're right.", "quantities": [{"quantity": "the threshold at 0 K of dissociative attachment, with the electron on what is lost, in eV", "methods_and_checks": ["A threshold is the least energy that an electron has to bring for the parts at rest, with no barrier or resonance calculated, and a negative one means that the step gives out energy. Single points in PySCF, in a triple-zeta basis with diffuse functions (quadruple zeta for CCSD(T)), on ωB97X-D3(BJ) structures, with a shared spin–orbit shift and, unless the value is vertical, zero-point energy. A member may never have been made. Each ion has the lowest form that any start reached. Other isomers weren't searched for, and may lie lower. Thresholds of attachment aren't checked against measurements."], "members": [{"member": "e⁻ + HfCp2(OMe) → HfCp2 + OCH3⁻", "note": "The singlet of HfCp2 lies too close to its triplet to be sure of its spin.", "ωB97M-V": 3.6, "PBE0-D3(BJ)": 3.45, "r²SCAN-D4": 3.48, "B2GP-PLYP-D3(BJ)": 3.65}, {"member": "e⁻ + HfCp(OMe)2 → HfCp(OMe) + OCH3⁻", "note": "In ωB97M-V, HfCp(OMe) is a mixture of spins (⟨S²⟩ is 0.26, against 0.00 for a pure singlet), and no energy is corrected for that.", "ωB97M-V": 3.44, "PBE0-D3(BJ)": 3.55, "r²SCAN-D4": 3.65, "B2GP-PLYP-D3(BJ)": 3.64}, {"member": "e⁻ + Hf(OMe)3 → Hf(OMe)2 + OCH3⁻", "ωB97M-V": 3.25, "PBE0-D3(BJ)": 3.47, "r²SCAN-D4": 3.8, "B2GP-PLYP-D3(BJ)": 3.38, "CCSD(T)": 3.27}], "agreement": {"margin": 0.05, "all methods": {"on_each_member's_sign": {"agree": 3, "disagree": 0}, "on_each_pair's_order": {"agree": 0, "disagree": 3}}, "PBE0-D3(BJ) against ωB97M-V": {"on_each_member's_sign": {"agree": 3, "disagree": 0}, "on_each_pair's_order": {"agree": 1, "disagree": 1, "too_close_to_tell": 1}, "mean_difference": 0.06, "mean_absolute_difference_as_percent_of_the_mean_size": 4.7, "mean_absolute_difference_in_changes_between_members_as_percent_of_their_mean_size": 105.7}, "r²SCAN-D4 against ωB97M-V": {"on_each_member's_sign": {"agree": 3, "disagree": 0}, "on_each_pair's_order": {"agree": 0, "disagree": 3}, "mean_difference": 0.213, "mean_absolute_difference_as_percent_of_the_mean_size": 8.6, "mean_absolute_difference_in_changes_between_members_as_percent_of_their_mean_size": 191.4}, "B2GP-PLYP-D3(BJ) against ωB97M-V": {"on_each_member's_sign": {"agree": 3, "disagree": 0}, "on_each_pair's_order": {"agree": 2, "disagree": 0, "too_close_to_tell": 1}, "mean_difference": 0.127, "mean_absolute_difference_as_percent_of_the_mean_size": 3.7, "mean_absolute_difference_in_changes_between_members_as_percent_of_their_mean_size": 42.9}}}, {"quantity": "the threshold at 0 K of dissociative ionisation, in eV", "methods_and_checks": ["A threshold is the least energy that an electron has to bring for the parts at rest, with no barrier or resonance calculated, and a negative one means that the step gives out energy. Single points in PySCF, in a triple-zeta basis with diffuse functions (quadruple zeta for CCSD(T)), on ωB97X-D3(BJ) structures, with a shared spin–orbit shift and, unless the value is vertical, zero-point energy. A member may never have been made. Each ion has the lowest form that any start reached. Other isomers weren't searched for, and may lie lower. The check that follows covers only the members that are marked as within it. On 16 measured thresholds of dissociative ionisation (of halomethanes, three hydrides and three carbonyls), ωB97M-V is off by a mean of 0.25 eV (2.1%), which passes the limit of 3% that was set beforehand, as do its trends."], "members": [{"member": "e⁻ + HfCp2(OMe) → HfCp2⁺ + OCH3 + 2 e⁻", "ωB97M-V": 10.29, "PBE0-D3(BJ)": 10.13, "r²SCAN-D4": 10.26, "B2GP-PLYP-D3(BJ)": 10.44}, {"member": "e⁻ + HfCp(OMe)2 → HfCp(OMe)⁺ + OCH3 + 2 e⁻", "ωB97M-V": 10.87, "PBE0-D3(BJ)": 10.71, "r²SCAN-D4": 10.81, "B2GP-PLYP-D3(BJ)": 10.95}, {"member": "e⁻ + Hf(OMe)3 → Hf(OMe)2⁺ + OCH3 + 2 e⁻", "ωB97M-V": 11.03, "PBE0-D3(BJ)": 10.85, "r²SCAN-D4": 10.92, "B2GP-PLYP-D3(BJ)": 11.03, "CCSD(T)": 11.16}], "agreement": {"margin": 0.05, "all methods": {"on_each_member's_sign": {"agree": 3, "disagree": 0}, "on_each_pair's_order": {"agree": 3, "disagree": 0}}, "PBE0-D3(BJ) against ωB97M-V": {"on_each_member's_sign": {"agree": 3, "disagree": 0}, "on_each_pair's_order": {"agree": 3, "disagree": 0}, "mean_difference": -0.167, "mean_absolute_difference_as_percent_of_the_mean_size": 1.6, "mean_absolute_difference_in_changes_between_members_as_percent_of_their_mean_size": 2.7}, "r²SCAN-D4 against ωB97M-V": {"on_each_member's_sign": {"agree": 3, "disagree": 0}, "on_each_pair's_order": {"agree": 3, "disagree": 0}, "mean_difference": -0.0667, "mean_absolute_difference_as_percent_of_the_mean_size": 0.6, "mean_absolute_difference_in_changes_between_members_as_percent_of_their_mean_size": 10.8}, "B2GP-PLYP-D3(BJ) against ωB97M-V": {"on_each_member's_sign": {"agree": 3, "disagree": 0}, "on_each_pair's_order": {"agree": 3, "disagree": 0}, "mean_difference": 0.0767, "mean_absolute_difference_as_percent_of_the_mean_size": 0.7, "mean_absolute_difference_in_changes_between_members_as_percent_of_their_mean_size": 20.3}}}, {"quantity": "the threshold at 0 K of dissociative attachment, with the electron on what remains, in eV", "methods_and_checks": ["A threshold is the least energy that an electron has to bring for the parts at rest, with no barrier or resonance calculated, and a negative one means that the step gives out energy. Single points in PySCF, in a triple-zeta basis with diffuse functions (quadruple zeta for CCSD(T)), on ωB97X-D3(BJ) structures, with a shared spin–orbit shift and, unless the value is vertical, zero-point energy. A member may never have been made. Each ion has the lowest form that any start reached. Other isomers weren't searched for, and may lie lower. Thresholds of attachment aren't checked against measurements."], "members": [{"member": "e⁻ + HfCp2(OMe) → HfCp2⁻ + OCH3", "ωB97M-V": 4.97, "PBE0-D3(BJ)": 4.52, "r²SCAN-D4": 4.5, "B2GP-PLYP-D3(BJ)": 4.95}, {"member": "e⁻ + HfCp(OMe)2 → HfCp(OMe)⁻ + OCH3", "note": "In the reference determinant of B2GP-PLYP-D3(BJ), HfCp(OMe)⁻ is a mixture of spins (⟨S²⟩ is 0.94, against 0.75 for a pure doublet), which makes B2GP-PLYP-D3(BJ) less sure.", "ωB97M-V": 4.7, "PBE0-D3(BJ)": 4.63, "r²SCAN-D4": 4.7, "B2GP-PLYP-D3(BJ)": 4.86}, {"member": "e⁻ + Hf(OMe)3 → Hf(OMe)2⁻ + OCH3", "ωB97M-V": 4.61, "PBE0-D3(BJ)": 4.58, "r²SCAN-D4": 4.69, "B2GP-PLYP-D3(BJ)": 4.78, "CCSD(T)": 4.68}], "agreement": {"margin": 0.05, "all methods": {"on_each_member's_sign": {"agree": 3, "disagree": 0}, "on_each_pair's_order": {"agree": 0, "disagree": 2, "too_close_to_tell": 1}}, "PBE0-D3(BJ) against ωB97M-V": {"on_each_member's_sign": {"agree": 3, "disagree": 0}, "on_each_pair's_order": {"agree": 0, "disagree": 2, "too_close_to_tell": 1}, "mean_difference": -0.183, "mean_absolute_difference_as_percent_of_the_mean_size": 3.9, "mean_absolute_difference_in_changes_between_members_as_percent_of_their_mean_size": 116.7}, "r²SCAN-D4 against ωB97M-V": {"on_each_member's_sign": {"agree": 3, "disagree": 0}, "on_each_pair's_order": {"agree": 0, "disagree": 2, "too_close_to_tell": 1}, "mean_difference": -0.13, "mean_absolute_difference_as_percent_of_the_mean_size": 3.9, "mean_absolute_difference_in_changes_between_members_as_percent_of_their_mean_size": 152.8}, "B2GP-PLYP-D3(BJ) against ωB97M-V": {"on_each_member's_sign": {"agree": 3, "disagree": 0}, "on_each_pair's_order": {"agree": 3, "disagree": 0}, "mean_difference": 0.103, "mean_absolute_difference_as_percent_of_the_mean_size": 2.5, "mean_absolute_difference_in_changes_between_members_as_percent_of_their_mean_size": 52.8}}}]}